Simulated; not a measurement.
{"formula": "LaYC3", "space_group": "I2_13", "property": "electric field gradients and quadrupole couplings", "method": {"name": "r²SCAN", "program": "dft", "known_error": "In our tests on 74 crystals, 83 quadrupole couplings of various elements lay typically 10% from the measured ones, and within 25% four times in five, though small ones can be far off."}, "notes": ["The gradients are for atoms at rest. Vzz is the tensor's principal value of largest size. A coupling is the size of eQVzz/h, for the isotope's tabulated quadrupole moment Q (Stone, IAEA, INDC(NDS)-0833, 2021). A site's number counts its element's sites in the structure's order."], "caution": "Some of these results are doubtful; see the notes after them.", "values": {"sites": {"La": {"Vzz_1e21_V_per_m2": -11.5, "asymmetry": 0.0, "Vzz_axis": "along ⟨111⟩", "isotope": "139La", "quadrupole_coupling_size_MHz": 57.5, "highest_NQR_line_MHz": 12.3}, "Y": {"Vzz_1e21_V_per_m2": -5.1, "asymmetry": 0.0}, "C1": {"Vzz_1e21_V_per_m2": -4.61, "asymmetry": 0.33}, "C2": {"Vzz_1e21_V_per_m2": -4.25, "asymmetry": 0.18}}}, "structure": {"cell": {"a": 8.546}, "sites": [["La", "8a", 0.3034, 0.3034, 0.3034], ["Y", "8a", 0.0499, 0.0499, 0.0499], ["C", "12b", 0.2862, 0, 0.25], ["C", "12b", 0.4412, 0, 0.25]], "relaxed_in": "r²SCAN", "starting_structure": "a calculated one from the Materials Project"}, "ground_state": {"method": "r²SCAN", "program": "dft", "energy_above_hull_meV_per_atom": 82, "magnetic_order": "none"}, "notes_on_the_results": {"notes": ["Among the atoms of La, Vzz lies along 4 different directions.", "At Y, C1 and C2, a coarser mesh of k-points may change the gradient by up to a quarter, or by 0.04 × 10²¹ V/m² where it is small."]}, "run_times": {"this_property": ["r²SCAN single point with electric field gradients (20 atoms, 9×9×9 k-mesh): 22 s on 16 vCPUs (Intel Xeon).", "r²SCAN single point with electric field gradients (20 atoms, 256 k-points): 39 s on 4 vCPUs (Intel Xeon).", "Together these used 8.5 vCPU-minutes."]}}